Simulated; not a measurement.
{"formula": "Ca4N2Se", "space_group": "Cmcm", "property": "band gap under pressure", "method": {"name": "r²SCAN, from cells of slightly less and more volume with the shape and atoms relaxed, at 0 K", "program": "dft", "known_error": "In our tests of r²SCAN on nine mostly stiff crystals without moments, the gap's dE/d ln V was on average 1.0 eV from the measured one and its dE/dP 7 meV per GPa, though a soft crystal's error per GPa can be many times that."}, "notes": ["The remaining notes are on the crystal's structure and ground state.", "The gap in r²SCAN is typically 20 to 30% too narrow, by our tests."], "caution": "Some of these results are doubtful; see the notes after them.", "values": {"gap_slope_with_pressure_meV_per_GPa": 8.9, "gap_slope_with_log_volume_eV": -0.6, "least_direct_gap_slope_with_log_volume_eV": -1.09, "hydrostatic_bulk_modulus_GPa": 67.7}, "structure": {"cell": {"a": 3.726, "b": 12.219, "c": 12.126}, "sites": [["Ca", "4a", 0, 0, 0], ["Ca", "4c", 0, 0.4363, 0.25], ["Ca", "8f", 0, 0.2626, 0.6007], ["N", "8f", 0, 0.3629, 0.0684], ["Se", "4c", 0, 0.1111, 0.25]], "relaxed_in": "r²SCAN", "starting_structure": "a calculated one from the Alexandria database"}, "ground_state": {"method": "r²SCAN", "program": "dft", "energy_above_hull_meV_per_atom": 42, "band_gap_eV": 1.25, "magnetic_order": "none"}, "notes_on_the_results": {"notes": ["With 2% less and more volume (steps of 0.02 in ln V), and the shape and atoms relaxed, the pressure changes by +1.41 and −1.30 GPa, which is a bulk modulus of 67.7 GPa. Each 1% of volume changes a by 0.33%, b by 0.34% and c by 0.33%.", "The r²SCAN gap changes by +11 meV when squeezed and by −13 meV when stretched, so dE/d ln V is −0.60 eV and dE/dP is 8.9 meV per GPa.", "The least direct gap changes by +21 meV when squeezed and by −23 meV when stretched, so its dE/d ln V is −1.09 eV and its dE/dP is 16.1 meV per GPa.", "A slope of under 1 eV in the volume is within the method's error, so even its sign is unsure."]}, "run_times": {"this_property": ["r²SCAN relaxation in a fixed cell, 6 runs (14 atoms, 180 k-points): from 10 s (2 steps) to 21 s (4 steps) on 16 vCPUs (AMD EPYC), summing to 88 s.", "r²SCAN single point with band energies, 3 runs (14 atoms, 40 k-points, bands at 31 k-points): 13 to 20 s each on 4 vCPUs (AMD EPYC), summing to 49 s.", "Together these used 27 vCPU-minutes."]}}